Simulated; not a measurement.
{"formula": "VCoB2", "space_group": "Pnma", "property": "orbital make-up of the electronic states", "method": {"name": "r²SCAN, with Löwdin's projections of the states", "program": "our DFT code", "known_error": "In our tests on 61 crystals, our DFT code and VASP agreed within 0.05 eV on a centre and 1 point on a share nine times in ten, but another choice of orbitals often changes a share by 10 to 60% of itself, and typically moves a centre by 0.1 eV, or by 0.3 for an early metal's d and 0.7 for a metal's p."}, "notes": ["Our DFT code projects the states on free atoms' orbitals, made orthogonal by Löwdin's method, and our own script averages over energy, so counts and shares are approximate.", "A shell's centre is the mean energy of the middle 80% of its filled states, over all its element's atoms, and its marks are the means around their 10% and 90% points. Its count includes its share of the bonds, so a formally empty shell has one too.", "Energies are from the Fermi level, and states are counted down to −12 eV, or −17 for V 3d and B 2p. A shell may have gaps between its marks, so its centre is a mean and needn't be a level. Weight in a distant band can pull a mark far out, and the centre too.", "Densities of states are of both spins, and are converged to about 5%, except beside narrow peaks and in dips. Those at the Fermi level are averaged over about 0.1 eV, so beside a steep edge they take in its tail.", "The rest of the states lies in shells that aren't named, such as most elements' outer s, or in no orbital, as between the atoms. Most metals' empty p shells aren't projected on, so their neighbours' counts and shares take in part of that weight.", "The remaining notes are on the crystal's structure and ground state.", "r²SCAN puts the magnetic metals Cr, Fe and Co too low in energy beside many of their compounds, so one that has been made can seem unstable, most of all where that element is among its competing phases."], "structure": {"cell": {"a": 5.733, "b": 3.027, "c": 7.822}, "sites": [["V", "4c", 0.1331, 0.25, 0.1283], ["Co", "4c", 0.487, 0.25, 0.8845], ["B", "4c", 0.1529, 0.25, 0.8325], ["B", "4c", 0.2413, 0.25, 0.4256]], "relaxed_in": "r²SCAN", "starting_structure": "a calculated one from the Alexandria database"}, "values": {"filled_shells": {"V 3d": {"electrons_per_atom": 3.9, "centre_eV": -2.59, "lower_mark_eV": -6.4, "upper_mark_eV": -0.4}, "Co 3d": {"electrons_per_atom": 7.8, "centre_eV": -2.48, "lower_mark_eV": -5.2, "upper_mark_eV": -0.5}, "B 2p": {"electrons_per_atom": 2.6, "centre_eV": -5.06, "lower_mark_eV": -9.3, "upper_mark_eV": -2.0}}, "states_at_the_fermi_level_per_eV_per_atom": 0.59, "mean_states_per_eV_per_atom_in_ranges_from_the_fermi_level": {"−1.5 to 0 eV": 0.69, "−0.3 to 0 eV": 0.64, "0 to 0.3 eV": 0.5, "0 to 1.5 eV": 0.6}, "shares_at_the_fermi_level_percent": {"V 3d": 48, "Co 3d": 40, "B 2p": 9, "the rest": 3}, "states_at_the_fermi_level_per_eV_per_atom_of_its_element": {"V 3d": 1.12, "Co 3d": 0.95, "B 2p": 0.1}}, "ground_state": {"method": "r²SCAN", "program": "our DFT code", "energy_above_hull_meV_per_atom": 111, "magnetic_order": "none"}, "notes_on_the_results": {"notes": ["Within 1.5 eV of the Fermi level the density of states, per eV and atom and averaged over about 0.1 eV, is highest (0.98) at −0.55 eV. Within 1.5 eV of the Fermi level it is lowest (0.47) at +0.35 eV."]}, "run_times": {"this_property": ["Our DFT code, r²SCAN single point with density of states (16 atoms, 360 k-points, 2,376-point k-mesh for the density of states): 35 s on 16 vCPUs (Intel Xeon)."]}}